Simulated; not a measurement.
{"formula": "Nb", "space_group": "Fd-3m", "property": "relaxed structure and formation energy", "method": {"name": "r²SCAN", "program": "dft", "known_error": "On elements in our tests, it missed measured volumes by 1.5% on average. Its competing phases and elements may have used any of our builds. Put on one zero, their energies agreed within 0.13 meV per atom in nine of ten, but about one magnetic run in fifty ended in another state."}, "notes": ["A learned potential took the relaxation's first steps, and DFT finished it. No distortion of lower symmetry was looked for, except any that an order of spins or orbitals brings, so the crystal may be unstable against one.", "The hull is built from a list of measured and predicted phases of these elements, in the same method. Most of those were relaxed by a learned potential and then loosely by DFT, which in a few left the potential's cell as it was.", "In our tests the cohesive energies of 22 transition metals missed by 0.4 eV per atom on average, and a compound carries its elements' errors in proportion.", "The states at the Fermi level are averaged over about 0.1 eV.", "A label such as Nb1 counts that element's sites, in the structure's order.", "The formation energy is relative to bcc Nb."], "structure": {"origin_choice": 2, "cell": {"a": 7.664}, "sites": [["Nb", "8a", 0.125, 0.125, 0.125], ["Nb", "16d", 0.5, 0.5, 0.5]], "relaxed_in": "r²SCAN", "before_relaxation": {"source": "a calculated one from the Alexandria database", "space_group": "Fd-3m", "origin_choice": 2, "cell": {"a": 7.697}, "sites": [["Nb", "8a", 0.125, 0.125, 0.125], ["Nb", "16d", 0.5, 0.5, 0.5]]}}, "values": {"formation_energy_eV_per_atom": 0.151, "energy_above_hull_meV_per_atom": 152, "cohesive_energy_eV_per_atom": 6.28, "band_gap_eV": 0.0, "states_at_fermi_level_per_eV_per_atom": 0.93, "unenhanced_sommerfeld_coefficient_mJ_per_K2_per_mol_of_atoms": 2.18, "density_g_per_cm3": 8.22, "volume_Å3_per_atom": 18.76, "magnetic_order": "none", "dimensions_of_bonding": 3, "is_polar": false, "nearest_neighbours_Å": {"Nb–Nb": 2.71}, "neighbours": {"Nb1": "16 Nb (12 at 3.18 and 4 at 3.32 Å)", "Nb2": "12 Nb (6 at 2.71 and 6 at 3.18 Å) [icosahedron]"}}, "measured": ["Measured on Nb (Im-3m): Sommerfeld coefficient 7.7 mJ/(K²·mol of atoms).", "Measured on Nb (bcc, Im-3m): Sommerfeld coefficient 7.53 mJ/(K²·mol of atoms).", "Measured on Nb (bcc, Im-3m): Sommerfeld coefficient 7.79 mJ/(K²·mol of atoms).", "Measured on Nb (Im-3m): band gap 0 eV (a metal, no gap).", "Measured on Nb (phase not stated): band gap 0 eV (a metal, no gap).", "Measured on Nb (Im-3m): cohesive energy 7.47 eV per atom (0 K).", "Measured on Nb (Im-3m): cohesive energy 720.7 kJ/mol.", "Measured on Nb (Im-3m): cohesive energy 720.7 kJ/mol, or 7.47 eV per atom.", "Measured on Nb (cubic, Im-3m): density 8.57 g/cm³ (298 K).", "Measured on Nb (bcc, Im-3m): density 8.56 g/cm³.", "Measured on Nb (bc cubic, Im-3m): density 8.57 g/cm³ (293 K).", "Measured on Nb (Im-3m): volume 18.56 Å³/atom (diffraction).", "Measured on Nb (Im-3m): volume 18.07 Å³/atom (diffraction)."], "notes_on_the_results": {"notes": ["The crystal lies 152 meV per atom above another structure of this formula, a measured one (COD 9008546) in space group Im-3m. That structure has a formation energy of 0.000 eV per atom and 18.0 Å³ per atom, and is listed with 1 atom in its primitive cell. On its own mesh of k-points, that structure's gap is zero in r²SCAN.", "No lower state came from starting with parallel or opposed spins."]}, "run_times": {"relaxation_and_ground_state": ["The learned potential PET-MAD, first guess at the structure, which DFT may not use (6 atoms): 11 s on 4 vCPUs (AMD EPYC).", "r²SCAN single point, 7 runs (6 atoms): from 4 s (7×7×7 k-mesh, light settings) to 16 s (7×7×7 k-mesh, spin-polarised, light settings) on 4 vCPUs (AMD EPYC), summing to 57 s.", "r²SCAN relaxation (6 atoms, 7×7×7 k-mesh, 4 steps): 7 s on 4 vCPUs (AMD EPYC).", "r²SCAN single point with band energies (6 atoms, 432 k-points, bands at 72 k-points): 10 s on 4 vCPUs (AMD EPYC).", "Together these used 5.7 vCPU-minutes."]}}